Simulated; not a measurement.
{"material": "amorphous Mg₀.₇Lu₀.₃O₁.₁₅ on GaN", "family": "amorphous insulators on GaN and silicon carbide", "design": {"channel": "GaN", "host": "Mg", "guest": "Lu", "share": 0.3, "nitrogen": 0}, "what": "one cell of amorphous Mg₀.₇Lu₀.₃O₁.₁₅", "formula": "Lu16Mg38O62", "method": "Quenched from the melt with the learned potential PET-MAD, which also gave the vibrations, and relaxed with its cell in r²SCAN (our DFT code). The gap with vibrations is from one snapshot, so its difference from the gap at rest is noisy. A gap is at Γ. It passes over one filled level for every 20 anions, and up to as many empty ones that are spread over fewer than ten atoms. The optical permittivity is from r²SCAN in VASP.", "check_against_measurements": {"summary": "Barriers for holes were compared with 18 photoemission values from three groups, mostly of simple oxides on GaN. A change of insulator within one group's values was 0.63 eV off, against 1.03 eV for predicting no change, but among the metal oxides alone it was hardly better than predicting no change. Barriers for electrons failed the same check (1.6 eV off, no better than no change), and oxynitrides, the interface's own dipole and the other properties are unchecked.", "properties": {"barrier for holes": {"bar": "missed, with an error in a change of 0.63 eV, where 0.5 was allowed and predicting no change gives 1.03", "least_change_taken_as_resolved": "0.65 eV"}}, "failed": {"barrier for electrons": "an error in a change of 1.63 eV, against a bar of 0.50 and 1.60 for predicting no change"}}, "known_limit": "Against 12 measured cases on GaN and SiC, ten of this method's conduction edges were within about 0.8 eV, as often high as low. MgO's was about 3 eV too low, and that of an oxide of Al and Ti 1.5 eV too high. So a change in the barrier for electrons between insulators was no better than predicting none.", "caveats": ["By our own rule, a cell is partly crystallised if its cations' strongest Bragg peak is over half a perfect crystal's. Glassy ones have 0.15 to 0.4 of it, and some lie between.", "The hybrid's gaps of these glasses can miss those of real films by about 2 eV either way. Silica's is 9.9 eV against a measured 8.9 (Afanas'ev and Stesmans, 2000), and MgO's barriers on GaN are 2.3 eV for holes and 0.1 for electrons, against a measured 1.2 and 2.8 (Supardan and colleagues, 2019)."], "quench_ps": 13.8, "partly_crystallised": false, "density_g_cm3": 5.459, "optical_permittivity_zz": 3.192, "gap_ev": {"r2scan": 3.625, "hse06": 4.642, "dielectric_dependent_pbe0": 5.971, "dielectric_dependent_pbe0_with_vibrations": 5.865}, "cations": {"Lu": {"anions_around": 6.0, "median_bond_angstrom": 2.223}, "Mg": {"anions_around": 4.526, "median_bond_angstrom": 2.017}}, "largest_force_left_ev_angstrom": 0.036, "structure_from_learned_potential": {"lattice_angstrom": [[11.255, 0.0, 0.0], [0.0, 11.255, 0.0], [0.0, 0.0, 11.255]], "sites_fractional": [["O", 0.6641, 0.9313, 0.5321], ["O", 0.2765, 0.529, 0.0106], ["Mg", 0.9475, 0.3766, 0.0414], ["O", 0.1834, 0.8734, 0.0722], ["Mg", 0.5327, 0.8979, 0.6597], ["Mg", 0.284, 0.9814, 0.6485], ["Lu", 0.3224, 0.927, 0.188], ["Mg", 0.1364, 0.1414, 0.1502], ["O", 0.2657, 0.6213, 0.4538], ["Mg", 0.0447, 0.4015, 0.6963], ["O", 0.7343, 0.1541, 0.7789], ["Mg", 0.6021, 0.9911, 0.1518], ["Mg", 0.8259, 0.8569, 0.549], ["O", 0.9659, 0.8524, 0.873], ["Lu", 0.0637, 0.8676, 0.7015], ["Mg", 0.2891, 0.945, 0.9206], ["Lu", 0.1412, 0.1734, 0.8603], ["O", 0.3186, 0.2798, 0.85], ["O", 0.7246, 0.1094, 0.2102], ["Lu", 0.099, 0.9459, 0.3717], ["O", 0.9645, 0.1153, 0.9211], ["Lu", 0.035, 0.3917, 0.334], ["Mg", 0.4621, 0.7734, 0.0115], ["Mg", 0.7185, 0.0665, 0.628], ["O", 0.2408, 0.103, 0.0156], ["O", 0.3316, 0.7737, 0.9035], ["Mg", 0.6869, 0.2271, 0.0795], ["Mg", 0.9014, 0.6346, 0.4727], ["O", 0.505, 0.7256, 0.414], ["O", 0.457, 0.948, 0.0451], ["O", 0.4634, 0.4785, 0.5651], ["O", 0.616, 0.7139, 0.9724], ["O", 0.3757, 0.7371, 0.1609], ["Lu", 0.8876, 0.1148, 0.3034], ["O", 0.1786, 0.9975, 0.7905], ["O", 0.9967, 0.2013, 0.451], ["O", 0.0446, 0.2251, 0.6895], ["O", 0.0039, 0.7493, 0.5532], ["O", 0.5423, 0.4272, 0.9597], ["Mg", 0.8561, 0.569, 0.7041], ["Mg", 0.9964, 0.0943, 0.5888], ["Mg", 0.5652, 0.0055, 0.9026], ["Mg", 0.5612, 0.8951, 0.3997], ["Mg", 0.0136, 0.9073, 0.0551], ["O", 0.2088, 0.3234, 0.3613], ["O", 0.5223, 0.7194, 0.6928], ["O", 0.2975, 0.5355, 0.7773], ["O", 0.6105, 0.5644, 0.1696], ["Mg", 0.2594, 0.66, 0.2835], ["O", 0.7732, 0.6777, 0.5895], ["Mg", 0.6614, 0.7385, 0.8041], ["Lu", 0.2244, 0.4301, 0.1512], ["Mg", 0.8209, 0.8152, 0.2794], ["O", 0.8544, 0.3234, 0.3165], ["O", 0.369, 0.5086, 0.2568], ["O", 0.6477, 0.8351, 0.2307], ["O", 0.5565, 0.1698, 0.9737], ["O", 0.244, 0.0785, 0.2972], ["Mg", 0.6117, 0.2856, 0.8547], ["Lu", 0.5909, 0.6194, 0.5433], ["O", 0.2397, 0.776, 0.6494], ["Mg", 0.1438, 0.5223, 0.8865], ["O", 0.2372, 0.8288, 0.3383], ["Mg", 0.5257, 0.692, 0.2441], ["O", 0.0677, 0.3068, 0.153], ["O", 0.4122, 0.9311, 0.5285], ["O", 0.0307, 0.5813, 0.7533], ["O", 0.0153, 0.0304, 0.1993], ["Mg", 0.1695, 0.2459, 0.5323], ["O", 0.7108, 0.9682, 0.0074], ["O", 0.1096, 0.5547, 0.2499], ["O", 0.3642, 0.2996, 0.1346], ["Mg", 0.7271, 0.8082, 0.0655], ["Lu", 0.8812, 0.2595, 0.8233], ["O", 0.8925, 0.7928, 0.1194], ["O", 0.5146, 0.2987, 0.7106], ["Lu", 0.8357, 0.3385, 0.5142], ["O", 0.1237, 0.9852, 0.5513], ["O", 0.8475, 0.646, 0.3154], ["O", 0.4968, 0.0369, 0.3043], ["Mg", 0.3872, 0.1966, 0.0002], ["Mg", 0.9502, 0.6835, 0.8977], ["Lu", 0.8277, 0.9873, 0.8578], ["Mg", 0.3356, 0.7802, 0.4845], ["Lu", 0.6112, 0.1949, 0.3368], ["Lu", 0.7443, 0.4807, 0.2734], ["Lu", 0.1434, 0.6138, 0.5941], ["O", 0.3052, 0.1536, 0.5938], ["O", 0.8566, 0.397, 0.6934], ["O", 0.6988, 0.2016, 0.5094], ["Mg", 0.3813, 0.4462, 0.9067], ["Lu", 0.3356, 0.4506, 0.4324], ["O", 0.4298, 0.0043, 0.778], ["O", 0.2005, 0.4101, 0.5937], ["Mg", 0.3585, 0.6967, 0.7564], ["O", 0.4493, 0.2603, 0.4154], ["O", 0.8885, 0.9823, 0.6601], ["Mg", 0.9682, 0.6332, 0.1608], ["Mg", 0.354, 0.4004, 0.6855], ["O", 0.0466, 0.3674, 0.8881], ["Lu", 0.6968, 0.5322, 0.9953], ["Mg", 0.4934, 0.4293, 0.1484], ["O", 0.6234, 0.3302, 0.209], ["O", 0.666, 0.9114, 0.7773], ["Mg", 0.4054, 0.1706, 0.7351], ["Mg", 0.3834, 0.0826, 0.4508], ["O", 0.6883, 0.4531, 0.4675], ["O", 0.9803, 0.4818, 0.5007], ["Mg", 0.5638, 0.3349, 0.5504], ["Mg", 0.334, 0.2279, 0.285], ["Mg", 0.2267, 0.7068, 0.0258], ["O", 0.7921, 0.6254, 0.8513], ["O", 0.0665, 0.6298, 0.0069], ["O", 0.7795, 0.3288, 0.9669], ["O", 0.8555, 0.5052, 0.1128], ["O", 0.8936, 0.9347, 0.3897]]}, "structure_after_r2scan": {"lattice_angstrom": [[11.13, 0.009, 0.033], [0.009, 11.222, -0.086], [0.033, -0.086, 11.483]], "sites_fractional": [["O", 0.6656, 0.9282, 0.5362], ["O", 0.2789, 0.5265, 0.0102], ["Mg", 0.9495, 0.3733, 0.0374], ["O", 0.1816, 0.8725, 0.0725], ["Mg", 0.5351, 0.8969, 0.6628], ["Mg", 0.2862, 0.9852, 0.6501], ["Lu", 0.3195, 0.9262, 0.1876], ["Mg", 0.1327, 0.1407, 0.1462], ["O", 0.2635, 0.6219, 0.452], ["Mg", 0.0493, 0.4013, 0.7001], ["O", 0.7327, 0.154, 0.776], ["Mg", 0.6018, 0.9918, 0.1552], ["Mg", 0.8299, 0.8547, 0.5492], ["O", 0.9655, 0.8524, 0.8732], ["Lu", 0.0639, 0.8672, 0.7015], ["Mg", 0.2797, 0.9428, 0.9233], ["Lu", 0.1405, 0.1748, 0.8597], ["O", 0.3182, 0.2785, 0.8544], ["O", 0.7234, 0.1108, 0.2102], ["Lu", 0.1007, 0.9527, 0.3735], ["O", 0.9609, 0.1221, 0.9167], ["Lu", 0.0353, 0.3942, 0.328], ["Mg", 0.461, 0.7733, 0.0131], ["Mg", 0.7207, 0.0681, 0.6259], ["O", 0.2365, 0.1022, 0.0124], ["O", 0.3306, 0.7728, 0.9054], ["Mg", 0.6869, 0.225, 0.0767], ["Mg", 0.8986, 0.6324, 0.4713], ["O", 0.5047, 0.7263, 0.4132], ["O", 0.457, 0.9483, 0.0499], ["O", 0.463, 0.4801, 0.5637], ["O", 0.6165, 0.7138, 0.9742], ["O", 0.3742, 0.7365, 0.161], ["Lu", 0.8851, 0.1117, 0.3053], ["O", 0.1778, 0.9971, 0.7892], ["O", 0.9935, 0.1951, 0.4538], ["O", 0.05, 0.2246, 0.6891], ["O", 0.0, 0.7483, 0.5552], ["O", 0.5427, 0.4278, 0.9617], ["Mg", 0.8561, 0.5689, 0.7033], ["Mg", 0.9984, 0.0936, 0.5915], ["Mg", 0.5633, 0.0036, 0.905], ["Mg", 0.5616, 0.8971, 0.4038], ["Mg", 0.0101, 0.9042, 0.0592], ["O", 0.2066, 0.3228, 0.3641], ["O", 0.5219, 0.7174, 0.6927], ["O", 0.3, 0.5344, 0.7799], ["O", 0.6123, 0.5659, 0.1693], ["Mg", 0.2586, 0.6597, 0.2853], ["O", 0.7719, 0.6732, 0.5896], ["Mg", 0.6585, 0.735, 0.8073], ["Lu", 0.2271, 0.4302, 0.1484], ["Mg", 0.8203, 0.8126, 0.2796], ["O", 0.854, 0.3199, 0.3166], ["O", 0.3696, 0.5082, 0.2576], ["O", 0.6471, 0.8369, 0.2314], ["O", 0.5554, 0.1699, 0.9714], ["O", 0.2377, 0.0777, 0.2908], ["Mg", 0.6114, 0.286, 0.8563], ["Lu", 0.5896, 0.6215, 0.5412], ["O", 0.2393, 0.7735, 0.6503], ["Mg", 0.1461, 0.5228, 0.886], ["O", 0.2363, 0.8302, 0.3391], ["Mg", 0.526, 0.6937, 0.2448], ["O", 0.0692, 0.308, 0.1491], ["O", 0.4137, 0.9324, 0.5303], ["O", 0.0329, 0.5825, 0.7525], ["O", 0.0106, 0.0308, 0.1972], ["Mg", 0.1687, 0.248, 0.5344], ["O", 0.7131, 0.9702, 0.0089], ["O", 0.1095, 0.5555, 0.2453], ["O", 0.3643, 0.2949, 0.1384], ["Mg", 0.7271, 0.8103, 0.0664], ["Lu", 0.8787, 0.2627, 0.8189], ["O", 0.8916, 0.7895, 0.1218], ["O", 0.5155, 0.3052, 0.7129], ["Lu", 0.8389, 0.3375, 0.5107], ["O", 0.1273, 0.9838, 0.5516], ["O", 0.8458, 0.6446, 0.3166], ["O", 0.4979, 0.0415, 0.3106], ["Mg", 0.385, 0.1959, 0.001], ["Mg", 0.9512, 0.6824, 0.8946], ["Lu", 0.8269, 0.9881, 0.8573], ["Mg", 0.3326, 0.7822, 0.4853], ["Lu", 0.6138, 0.2039, 0.3359], ["Lu", 0.7443, 0.4798, 0.272], ["Lu", 0.14, 0.6132, 0.5903], ["O", 0.3093, 0.1587, 0.5966], ["O", 0.8607, 0.3965, 0.6874], ["O", 0.698, 0.2007, 0.5087], ["Mg", 0.3834, 0.4451, 0.9032], ["Lu", 0.337, 0.4502, 0.4301], ["O", 0.4324, 0.0067, 0.7764], ["O", 0.2006, 0.4134, 0.594], ["Mg", 0.3571, 0.6969, 0.7579], ["O", 0.4484, 0.264, 0.4161], ["O", 0.89, 0.9807, 0.6613], ["Mg", 0.9689, 0.6309, 0.1565], ["Mg", 0.3554, 0.4046, 0.6818], ["O", 0.0476, 0.3683, 0.8859], ["Lu", 0.6985, 0.5313, 0.9973], ["Mg", 0.4938, 0.4301, 0.1457], ["O", 0.6239, 0.3314, 0.2045], ["O", 0.6655, 0.9071, 0.7828], ["Mg", 0.4076, 0.1739, 0.7388], ["Mg", 0.394, 0.0883, 0.4598], ["O", 0.6877, 0.4508, 0.463], ["O", 0.982, 0.4824, 0.4931], ["Mg", 0.5663, 0.3364, 0.5535], ["Mg", 0.3325, 0.224, 0.2864], ["Mg", 0.2274, 0.7047, 0.0284], ["O", 0.7917, 0.6209, 0.851], ["O", 0.066, 0.6302, 0.0043], ["O", 0.7772, 0.3304, 0.9631], ["O", 0.857, 0.5004, 0.1141], ["O", 0.8945, 0.9322, 0.3891]]}, "run_times": ["r²SCAN and HSE06 on the channel's crystal in our DFT code (4 atoms): 11 s on 16 vCPUs (Intel Xeon).", "melt, quench and vibrations of the glass with PET-MAD, 6 runs (116 atoms): 1,677 to 2,597 s each on 4 vCPUs (AMD EPYC).", "r²SCAN relaxation of the glass in our DFT code, 6 runs (116 atoms): 289 to 1,128 s each on 16 vCPUs (Intel Xeon).", "levels of the glass in our DFT code, once with HSE06 and twice with dielectric-dependent PBE0, 6 runs (116 atoms): 682 to 1,073 s each on 16 vCPUs (Intel Xeon).", "melt and quench of the insulator on the channel with PET-MAD, 10 runs (306 atoms): 702 to 1,964 s each on 16 vCPUs (AMD EPYC, Intel Xeon).", "r²SCAN relaxation of the stack in our DFT code, 10 runs (396 atoms): 523 to 1,174 s each on 16 vCPUs (Intel Xeon)."]}